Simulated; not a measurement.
{"formula": "LaNiCu2", "space_group": "P-1", "property": "plasma frequency and Fermi velocity", "method": {"name": "r²SCAN", "program": "The DFT code and BoltzTraP2 26.3.1", "known_error": "In our tests on 28 metals, its plasma frequencies missed the measured ones by 13% in the median and were mostly too high, most of all in the magnets Fe and FeSn, at 1.7 and 2.6 times the measured."}, "notes": ["BoltzTraP2 interpolated the bands from 2162 irreducible k-points. The sums over the Fermi surface are at 300 K, without spin–orbit coupling. The plasma frequency is Drude's, unscreened. All electrons are taken to have one mean free path λ, which isn't calculated. Correlations that make electrons heavier are left out."], "structure": {"cell": {"a": 4.816, "b": 5.232, "c": 6.552, "alpha": 95.61, "beta": 106, "gamma": 117.13}, "sites": [["La", "2i", 0.126, 0.4192, 0.2744], ["Ni", "2i", 0.2417, 0.9938, 0.4897], ["Cu", "2i", 0.2714, 0.2499, 0.852], ["Cu", "2i", 0.3982, 0.0229, 0.1616]], "relaxed_in": "r²SCAN", "starting_structure": "a calculated one from the Alexandria database"}, "values": {"plasma_frequency_eV": 3.24, "rms_fermi_velocity_1e5_m_per_s": 3.61, "resistivity_times_mean_free_path_1e-16_ohm_m2": 18.8, "lowest_plasma_frequency_eV": 2.68, "highest_plasma_frequency_eV": 3.98, "resistivity_times_mean_free_path_along_best_axis_1e-16_ohm_m2": 13.7, "resistivity_times_mean_free_path_along_worst_axis_1e-16_ohm_m2": 25.3}, "ground_state": {"method": "r²SCAN", "program": "dft", "energy_above_hull_meV_per_atom": 21, "magnetic_order": "none"}, "notes_on_the_results": {"notes": ["The plasma frequency is 3.98 eV at 11° from the normal to the ab plane, 2.93 at 9° from a and 2.68 at 10° from the normal to the ac plane, with a root mean square of 3.24. On their own k-mesh, these sums have 0.53 states per eV and atom at the Fermi level.", "The resistivity times λ is 13.7 × 10⁻¹⁶ Ω m² at 12° from the normal to the ab plane, 21.5 at 20° from the normal to the bc plane and 25.3 at 12° from b, with a harmonic mean of 18.8."]}, "run_times": {"this_property": ["r²SCAN single point with band energies, 6 runs (8 atoms, 378 k-points): from 17 s (bands at 320 k-points) to 31 s (bands at 1,081 k-points) on 16 vCPUs (AMD EPYC), summing to 2.3 min.", "BoltzTraP2, band interpolation and Boltzmann transport, 3 runs (8 atoms, 5 bands): from 4 s (302 irreducible k-points) to 23 s (2,162 irreducible k-points) on 4 vCPUs (AMD EPYC), summing to 33 s.", "Together these used 39 vCPU-minutes."]}}